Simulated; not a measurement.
{"formula": "NaAg2EuF8", "space_group": "I422", "property": "effective masses", "method": {"name": "r²SCAN without spin–orbit coupling or phonons, as the bare bands' conductivity masses, averaged over each edge's carriers at 300 K", "program": "The DFT code and BoltzTraP2 26.3.1"}, "notes": ["A carrier's mass is the harmonic mean over directions.", "The distance to the next band is the least at one k-point, among the states within 0.1 eV of the edge.", "A density-of-states mass is that of one band with both spins which would hold as many carriers.", "Spin–orbit coupling on its heavy atoms can change the masses markedly.", "The moments are held in their order, which a real crystal may have lost at 300 K. Another order, even of nearly the same energy, can halve or double a heavy mass.", "Values are capped at 50 mₑ. A heavier mass is only rough, and the interpolation's noise can make it far too light.", "Coordinates of k are in the reciprocal axes of the conventional cell.", "The remaining notes are on the crystal's structure and ground state.", "r²SCAN puts Eu's filled 4f levels too high, which narrows the gap of a compound of divalent Eu or closes it, and its volume can be 5% too small. It also binds trivalent Eu too weakly, by about 0.6 eV for each Eu atom beyond its usual error, in our test against measurement.", "Beside the open 4f shell of trivalent Ce, Eu or Yb, the gap in r²SCAN usually opens at the 4f levels, and was 4 to 8 times too narrow in our tests on five oxides.", "r²SCAN can choose the wrong magnetic order, or give one to a crystal that really has none."], "caution": "Some of these results are doubtful; see the notes after them.", "values": {"electron_mass_mₑ": "over 50", "electron_masses_by_direction_mₑ": {"in the ab plane": "over 50", "along c": "over 50"}, "electron_density_of_states_mass_mₑ": 17, "effective_density_of_conduction_states_at_300_K_per_cm3": 1.7e+21, "conduction_bottom_at": "zone-boundary point k = (0, 0, 1)", "distance_to_the_next_conduction_band_of_its_spin_eV": 3.94, "distance_to_the_conduction_bottom_of_the_other_spin_eV": 0.27, "hole_mass_mₑ": 11, "hole_masses_by_direction_mₑ": {"in the ab plane": 25, "along c": 5.3}, "hole_density_of_states_mass_mₑ": 11, "effective_density_of_valence_states_at_300_K_per_cm3": 9e+20, "valence_top_at": "zone-boundary point k = (0.5, 0.5, 0)", "distance_to_the_next_valence_band_of_its_spin_eV": 0.0, "distance_to_the_valence_top_of_the_other_spin_eV": 0.53}, "structure": {"cell": {"a": 5.511, "c": 10.918}, "sites": [["Na", "2a", 0, 0, 0], ["Ag", "4d", 0, 0.5, 0.25], ["Eu", "2b", 0, 0, 0.5], ["F", "16k", 0.1886, 0.2977, 0.6182]], "relaxed_in": "r²SCAN", "starting_structure": "a calculated one, made by putting other elements into a structure from the Materials Project or the Crystallography Open Database and relaxing it with the learned potential PET-OMat"}, "ground_state": {"method": "r²SCAN", "program": "dft", "energy_above_hull_meV_per_atom": 0, "magnetic_order": "ferromagnetic", "kind_of_order_is_decided_in_this_method": false}, "notes_on_the_results": {"notes": ["Electrons, whose edge lies at the zone-boundary point k = (0, 0, 1): 53 mₑ in the ab plane and 340 along c, with a harmonic mean of 74. Their density-of-states mass, that of one band with both spins which would hold as many carriers as all their valleys do, is 16.5 mₑ. At the edge's own wavevector, the next band of its spin lies 5.19 eV higher. Among the states within 0.1 eV of the edge, that vertical distance falls to about 3.94 eV. The other spin's edge lies about 0.27 eV higher.", "HSE06 puts the conduction bottom at zone-boundary point k = (0.5, 0.5, 0), so the electrons' masses may differ from these.", "The gap of these bands, 0.75 eV, is well under HSE06's, 2.82, so their edges may be other states than the real ones, or have other shapes.", "The remaining notes are on the crystal's structure and ground state.", "Its Eu has a moment of about 6 μB, which marks it as trivalent, or nearly so. The real trivalent ion has no moment in its ground state, since its orbital moment, which is left out here, cancels its spin. r²SCAN also puts its one empty majority-spin 4f level at or just above the Fermi level, which closes any real gap or makes it far too narrow.", "The magnetic order is undecided, since the lowest states are too close to rank with confidence."], "on_the_method": {"known_error": "We have no test on magnets or on bands as narrow as its electrons' and holes', whose masses depend strongly on the functional, and whose real carriers often hop as small polarons."}}, "run_times": {"this_property": ["r²SCAN single point with band energies, 4 runs (12 atoms, 8×8×8 k-mesh, spin-polarised): from 11 s (bands at 46 k-points) to 67 s (bands at 320 k-points) on 16 vCPUs, summing to 2.5 min.", "BoltzTraP2, band interpolation and Boltzmann transport (12 atoms, 8 bands, 168 irreducible k-points): 7 s on 4 vCPUs (Intel Xeon).", "Together these used 41 vCPU-minutes."]}}